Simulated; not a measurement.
{"formula": "La4Ni3O8", "space_group": "I4/mmm", "property": "dielectric response", "method": {"name": "PBEsol+U (U = 6.2 eV on Ni) perturbation theory, at 0 K, in its magnetic order and averaged over that order's domains", "program": "dft", "known_error": "In our tests of PBEsol on magnetic insulators, nearly all with a U, the electronic permittivity was typically 17% above the measured one (17 crystals, whose mean errors ran from 5 to 40%), and the static one typically 15% off, mostly too high, and at worst by about 43% (19, many measured at room temperature)."}, "notes": ["The indices and the reflectance, at normal incidence, hold well below the gap and above the vibrations, and the polarisability is by Clausius and Mossotti's relation. A single permittivity is a mean over directions, and the single index and the reflectance follow from the mean electronic permittivity. The principal indices are listed lowest first, and the birefringence is their spread.", "Tensors have x along a and y in the plane of a and b, and a Born tensor is that of the atom at its site's listed position, with a row for each direction of the field. An element's sites are numbered in the structure's order.", "The listed frequencies are harmonic, at Γ and transverse, with each degenerate set given once. Stability away from Γ wasn't calculated.", "The remaining notes are on the crystal's structure and ground state.", "In our tests on oxides, the gap in r²SCAN with a U missed measured ones by 0.5 eV on average, and was about as often too wide as too narrow.", "r²SCAN+U can choose the wrong magnetic order, or give one to a crystal that really has none."], "caution": "Some of these results are doubtful; see the notes after them.", "values": {"static_permittivity": 27.4, "electronic_permittivity": 6.75, "ionic_permittivity": 20.7, "refractive_index": 2.6, "principal_refractive_indices": [2.469, 2.469, 2.836], "birefringence": 0.367, "reflectance_below_the_gap": 0.197, "electronic_polarisability_Å3_per_formula_unit": 32.0, "static_permittivity_tensor": [[24.9, 0, 0], [0, 24.9, 0], [0, 0, 32.5]], "electronic_permittivity_tensor": [[6.1, 0, 0], [0, 6.1, 0], [0, 0, 8.05]], "born_charges_e": [{"site": "La1", "mean": 5.02, "tensor": [[4.18, 0, 0], [0, 4.18, 0], [0, 0, 6.7]]}, {"site": "La2", "mean": 3.49, "tensor": [[4.44, 0, 0], [0, 4.44, 0], [0, 0, 1.59]]}, {"site": "Ni1", "mean": 2.01, "tensor": [[1.96, 0, 0], [0, 1.96, 0], [0, 0, 2.1]]}, {"site": "Ni2", "mean": 0.68, "tensor": [[1.38, 0, 0], [0, 1.38, 0], [0, 0, -0.72]]}, {"site": "O1", "mean": -2.21, "tensor": [[-2.62, 0, 0], [0, -2.68, 0], [0, 0, -1.34]]}, {"site": "O2", "mean": -3.26, "tensor": [[-2.9, 0, 0], [0, -2.9, 0], [0, 0, -4.0]]}, {"site": "O3", "mean": -2.36, "tensor": [[-2.85, 0, 0], [0, -2.58, 0], [0, 0, -1.64]]}], "infrared_active_frequencies_cm-1": [36, 57, 108, 145, 154, 158, 262, 273, 305, 325, 408, 475, 499, 510], "permittivity_that_each_adds": [1.97, 2.7, 2.8, 0.09, 0.08, 4.04, 2.09, 4.74, 1.08, 0.01, 0.01, 0.47, 0.21, 0.38], "other_optical_frequencies_cm-1": [58, 112, 113, 154, 173, 174, 194, 223, 290, 302, 315, 373, 440, 500], "highest_polar_longitudinal_frequency_cm-1": 578}, "structure": {"cell": {"a": 4.026, "c": 25.65}, "sites": [["La", "4e", 0, 0, 0.2993], ["La", "4e", 0, 0, 0.4339], ["Ni", "2a", 0, 0, 0], ["Ni", "4e", 0, 0, 0.1196], ["O", "4c", 0, 0.5, 0], ["O", "4d", 0, 0.5, 0.25], ["O", "8g", 0, 0.5, 0.1252]], "relaxed_in": "r²SCAN+U (U = 2.4 eV on Ni)", "starting_structure": "a measured one from the Crystallography Open Database"}, "ground_state": {"method": "r²SCAN+U", "program": "dft", "energy_above_hull_meV_per_atom": 122, "magnetic_order": "antiferromagnetic"}, "notes_on_the_results": {"notes": ["Perturbation theory here doesn't take r²SCAN+U with spin, so the crystal was relaxed again in PBEsol+U, with a U of 6.2 eV on Ni. These results are for that crystal, and the structure that is given is the one from which it began. The new cell is 1.8% smaller, and its gap on the k-mesh is 0.80 eV.", "Of the 20.7 that the ions add to the mean permittivity, 4.74 comes from the vibration at 273 cm⁻¹ (kinetic energy 81% O and 18% Ni), 4.04 from that at 158 cm⁻¹ (43% La, 39% Ni and 18% O) and 2.80 from that at 108 cm⁻¹ (51% La and 39% Ni). The lowest vibration that adds 0.1 or more is at 36 cm⁻¹ (82% La and 10% O), and adds 1.97. The polar vibrations' mean frequency, weighted by what each adds and taken over inverse squares, is 85 cm⁻¹.", "The lowest optical vibration's kinetic energy is 82% La and 10% O, and the highest one's 86% O and 14% Ni.", "With so narrow a gap the electronic permittivity can be far off.", "Whether it has a gap depends on its magnetic state, since it is a metal in at least one other that was tried.", "The structure's symmetry forbids piezoelectricity.", "The remaining notes are on the crystal's structure and ground state.", "The lowest calculated mixture of competing phases rests on the fitted energy of Ni, with which that metal's compounds are usually off by 0.1 eV for each of its atoms, and seldom by over 0.3. Alloys and other metal-rich compounds of Ni are left out in r²SCAN+U, and one of them might lower the mixture."]}, "run_times": {"this_property": ["PBEsol+U single point (30 atoms, 20 k-points, spin-polarised): 2.0 min on 4 vCPUs (AMD EPYC).", "PBEsol+U single point, 2 runs (30 atoms, spin-polarised): 55 s (160 k-points) and 1.7 min (100 k-points) on 16 vCPUs (AMD EPYC).", "PBEsol+U relaxation, with its SCF unconverged (30 atoms, 48 k-points, spin-polarised, 1 step): 2.8 min on 16 vCPUs (Intel Xeon).", "PBEsol+U relaxation (30 atoms, 48 k-points, spin-polarised, 7 steps): 7.6 min on 16 vCPUs (AMD EPYC).", "PBEsol+U single point with band energies, 3 runs (30 atoms, 100 k-points, spin-polarised): from 37 s (bands at 19 k-points) to 3.7 min (bands at 78 k-points) on 16 vCPUs, summing to 6.8 min.", "PBEsol+U DFPT Γ-point phonons, permittivity and Born charges with their ground state (30 atoms, 60 k-points, 120-point k-mesh for the field's response in a reduced basis, spin-polarised): 2.4 h on 32 vCPUs (AMD EPYC).", "Together these used 81 vCPU-hours."]}}